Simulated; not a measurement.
{"formula": "Fe7C3", "space_group": "Pnma", "property": "relaxed structure and ground state", "method": {"name": "revPBE+D3", "program": "dft", "in_general": "The crystal is relaxed with density functional theory in a plane-wave PAW code, using revPBE+D3, with spin. That is revPBE, a GGA functional, with the D3(BJ) correction for dispersion forces. DFT starts from a learned potential's guess (PET-MAD or PET-OMat) where that lies near the starting structure, and from the starting structure too where the guess goes far. A few collinear magnetic orders are tried wherever a moment survives, and the relaxation keeps the starting symmetry unless such an order lowers it. All this is at 0 K, for perfectly ordered crystals, without zero-point energy, spin–orbit coupling or a Hubbard U."}, "structure": {"cell": {"a": 4.458, "b": 6.786, "c": 11.624}, "sites": [["Fe", "4c", 0.0767, 0.25, 0.1277], ["Fe", "4c", 0.2698, 0.25, 0.9127], ["Fe", "4c", 0.2851, 0.25, 0.6998], ["Fe", "8d", 0.0614, 0.0642, 0.3087], ["Fe", "8d", 0.249, 0.5662, 0.0164], ["C", "4c", 0.4689, 0.25, 0.0619], ["C", "8d", 0.0394, 0.0272, 0.8517]], "relaxed_in": "revPBE+D3", "starting_structure": "a calculated one from the Materials Project", "before_relaxation": {"space_group": "Pnma", "cell": {"a": 4.517, "b": 6.857, "c": 11.762}, "sites": [["Fe", "4c", 0.077, 0.25, 0.1279], ["Fe", "4c", 0.2754, 0.25, 0.9123], ["Fe", "4c", 0.3022, 0.25, 0.6994], ["Fe", "8d", 0.058, 0.0637, 0.309], ["Fe", "8d", 0.2476, 0.5663, 0.0162], ["C", "4c", 0.4674, 0.25, 0.0613], ["C", "8d", 0.0436, 0.0261, 0.8521]]}}, "values": {"volume_Å3_per_atom": 8.79, "density_g_per_cm3": 8.07, "formation_energy_eV_per_atom": 0.014, "band_gap_eV": 0.0, "magnetic_order": "ferromagnetic", "net_spin_moment_μB_per_formula_unit": 11.73, "largest_atomic_spin_moment_μB": 1.84}, "notes_on_the_results": {"notes": ["Relaxed Fe₇C₃: space group Pnma, 40 atoms in the primitive cell, 8.79 Å³ per atom, 8.07 g/cm³", "Neighbours: Fe1 has 3 C (1 at 1.91 and 2 at 1.97 Å) and 11 Fe at 2.45 to 2.72 Å. Fe2 has 3 C (1 at 1.95 and 2 at 1.96 Å) and 12 Fe at 2.46 to 2.75 Å. Fe3 has 4 C (2 at 1.98 and 2 at 2.57 Å, the nearest two 99° apart) and 11 Fe at 2.47 to 2.64 Å. Fe4 has 3 C (1 at 1.95, 1 at 2.01 and 1 at 2.02 Å) and 11 Fe at 2.45 to 2.72 Å. Fe5 has 4 C at 1.99 to 2.42 Å and 11 Fe at 2.43 to 2.75 Å. C1 has 8 Fe (6 at 1.91 to 2.01 and 2 at 2.42 Å). C2 has 8 Fe (7 at 1.95 to 2.22 and 1 at 2.57 Å).", "Formation energy: 0.014 eV per atom, from ferromagnetic bcc Fe (space group Im-3m) and graphite (space group P6_3/mmc).", "Magnetism: ferromagnetic, with a net moment of 11.73 μB per formula unit (μ₀M = 1.555 T). The moments within atomic spheres, whose radii are about 0.4 of each atom's shortest bond and so grow with it, are Fe1 1.41, Fe2 1.58, Fe3 1.67, Fe4 1.59, Fe5 1.84, C1 −0.09, C2 −0.11 μB.", "This is the lowest state found from 41 collinear starts. On the structure relaxed from parallel spins, rougher runs with fewer k-points give the states these energies in meV per Fe, by the share of pairs that are opposed: parallel, 0; none of Fe5–Fe5 at 2.43 Å, all of Fe1–Fe4 at 2.45 Å and none of Fe1–Fe5 at 2.54 Å, +37; half of Fe5–Fe5 at 2.43 Å, half of Fe1–Fe4 at 2.45 Å and none of Fe1–Fe5 at 2.54 Å, +42; all of Fe5–Fe5 at 2.43 Å, none of Fe1–Fe4 at 2.45 Å and all of Fe1–Fe5 at 2.54 Å, +48. With each relaxed and with the full k-points, the best other state lies 34 meV per Fe higher. The list leaves out further states, from +61 up.", "Band gap (revPBE+D3): none, so it is a metal. The density of states at the Fermi level, averaged over about 0.1 eV, is 0.77 per eV per atom. Its spin polarisation is 41%, in favour of the minority spin."]}, "run_times": {"this_calculation": ["The learned potential PET-OMat, first guess at the structure, which DFT may not use (40 atoms): 9 s on 4 vCPUs (AMD EPYC).", "revPBE+D3 single point, 2 runs (40 atoms): 44 s (30 k-points, spin-polarised) and 50 s (96 k-points, light settings) on 4 vCPUs.", "revPBE+D3 single point, 10 runs (40 atoms, spin-polarised): from 22 s (96 k-points, light settings) to 88 s (240 k-points) on 16 vCPUs, summing to 7.6 min.", "revPBE+D3 relaxation, 3 runs (40 atoms, 126 k-points, spin-polarised): from 85 s (6 steps) to 2.8 min (7 steps) on 16 vCPUs, summing to 6.3 min.", "revPBE+D3 single point, 13 runs (40 atoms, 96 k-points, spin-polarised, light settings): 65 s to 5.7 min each on 16 vCPUs, summing to 36 min.", "revPBE+D3 single point, 20 runs (spin-polarised, light settings): from 52 s (40 atoms, 96 k-points) to 29 min (80 atoms, 48 k-points) on 32 vCPUs, summing to 2.7 h.", "revPBE+D3 single point, with its SCF unconverged, 11 runs (spin-polarised, light settings): from 3.3 min (40 atoms, 108 k-points) to 8.6 min (40 atoms, 96 k-points) on 16 vCPUs (AMD EPYC), summing to 63 min.", "revPBE+D3 single point with band energies (40 atoms, 240 k-points, bands at 130 k-points, spin-polarised): 2.2 min on 16 vCPUs (Intel Xeon).", "s-dftd3, D3 dispersion energies at several volumes (40 atoms): 1 s on 4 vCPUs (Intel Xeon).", "Together these used 118 vCPU-hours."]}}